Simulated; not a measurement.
{"series": "Scattering at the faces of Ir (fcc), with half of a further layer, on random sites", "what_changes": "the face", "about": "These values are gathered from the members' own records, and the series may have further members that aren't given here. A pair of members is compared in the methods that have both. The methods disagree on it if two put it in opposite orders, each by more than any stated margin, and it's otherwise too close to tell if one is within that margin. Signs are counted likewise. A percentage is null where the mean size is within the margin. Agreement between methods doesn't show that they're right.", "quantities": [{"quantity": "drift_lost", "methods_and_checks": ["Plane-wave PAW DFT in the DFT code gave the probabilities with which the face reflects each Bloch state at the Fermi level of a half-infinite crystal into each other one. Boltzmann's equation then gave what that costs a current along the face, with the crystal's own band velocities and one mean free path for all states. Nothing is fitted. Structures were relaxed in r²SCAN (with rVV10 under a sheet), in cells about 1 nm wide, but for steps and ordered layers. A learned potential first relaxed any defects and roughness, and annealed or melted any cover that was laid at random, which may have ordered. All methods share those structures. Faces and their endings were chosen by their geometry, and not by their energies. drift_lost is 0 for a face that keeps every electron's velocity along it, and 1 for a diffuse one, and it passes 1 where electrons are turned back. One minus it is the specularity that gives a thick film the same resistivity under Fuchs' boundary condition on this crystal's own Fermi surface. That isn't the one that the free-electron formula would fit, nor the share that keeps its wavevector. The added resistivity times the thickness is for one such face on a film that is much thicker than the mean free path, and doesn't depend on that path. Both are means over the current's directions in the face, unless one is named. A point defect's cross-section is the rise in drift_lost over the flat bare face's, times the area for each defect. The atoms are frozen. Left out are roughness on scales beyond the cell, any conduction by surface states or by a covering layer itself, collisions while an electron lingers at the face, and a thin film's own quantised bands. This method missed its lab check. The main method differed from 14 measured rises in resistivity of thin single-crystal films, of 6 elemental metals, by a factor of 1.8 on average (all too low), with a guessed roughness or cover and the other face diffuse. In the one magnet it was over fourfold too low. It differed from 12 measured effects of covering or roughening a face by a factor of 2.0 on average, and on differences between one metal's covers did hardly better than predicting none. Nearly all of those measurements are from one laboratory. No compound has a firm check. Earlier calculations of scattering at faces missed too. For adsorbates in eight small cells, a cutoff of 570 eV, a thicker slab and a denser self-consistent mesh each moved drift_lost by at most 1.5%, four times the summed k-points by at most 3% (but one bare face's by 7%), and a deeper and finer relaxation by at most 6%. Cells 1.5 times as wide moved it by at most 3% for four rough faces and by +13% for an oxidised one, and raised four lone adsorbates' cross-sections by 0 to 23%. A smearing of 0.2 eV can itself change a face's reflections. Quantum wave packets, in tight-binding models fitted to DFT, were run on wide unrelaxed films 4 to 10 nm thick, with a lifetime of 15 fs. Their rise over the bulk's resistivity was the following multiple of this model's for the same finite film: 1.07 to 1.4 for rough Cu(111) and Cu(100), 1.4 to 1.6 for rough Rh(111), 1.6 to 2.4 for rough Mo(100), 0.8 to 0.9 for flat Cu(111), 1.2 to 1.3 for flat Rh(111), and 1.6 to 1.9 for flat Mo(100). On flat Cu(100) they gave a rise of 2 to 4%, where this model gives under 0.5%."], "members": [{"member": "Ir(111)", "note": "A whole layer of the conductor is 2.22 Å thick.", "r²SCAN": 0.857, "PBEsol": 0.857, "LAK": 0.865, "PBEsol+SOC": 0.852}, {"member": "Ir(100)", "note": "A whole layer of the conductor is 1.92 Å thick.", "r²SCAN": 0.858, "PBEsol": 0.841, "LAK": 0.856, "PBEsol+SOC": 0.834}, {"member": "Ir(110)", "note": "A whole layer of the conductor is 1.36 Å thick.", "r²SCAN": 0.802, "PBEsol": 0.802, "LAK": 0.823, "PBEsol+SOC": 0.787}], "agreement": {"margin": 0.02, "all methods": {"on_each_member's_sign": {"agree": 3, "disagree": 0}, "on_each_pair's_order": {"agree": 2, "disagree": 0, "too_close_to_tell": 1}}, "PBEsol against r²SCAN": {"on_each_member's_sign": {"agree": 3, "disagree": 0}, "on_each_pair's_order": {"agree": 2, "disagree": 0, "too_close_to_tell": 1}, "mean_difference": -0.00567, "mean_absolute_difference_as_percent_of_the_mean_size": 0.7, "mean_absolute_difference_in_changes_between_members_as_percent_of_their_mean_size": 30.4}, "LAK against r²SCAN": {"on_each_member's_sign": {"agree": 3, "disagree": 0}, "on_each_pair's_order": {"agree": 2, "disagree": 0, "too_close_to_tell": 1}, "mean_difference": 0.009, "mean_absolute_difference_as_percent_of_the_mean_size": 1.2, "mean_absolute_difference_in_changes_between_members_as_percent_of_their_mean_size": 41.1}, "PBEsol+SOC against r²SCAN": {"on_each_member's_sign": {"agree": 3, "disagree": 0}, "on_each_pair's_order": {"agree": 2, "disagree": 0, "too_close_to_tell": 1}, "mean_difference": -0.0147, "mean_absolute_difference_as_percent_of_the_mean_size": 1.7, "mean_absolute_difference_in_changes_between_members_as_percent_of_their_mean_size": 33.9}}}, {"quantity": "one face's added resistivity times the film's thickness, in µΩ cm nm", "methods_and_checks": ["Plane-wave PAW DFT in the DFT code gave the probabilities with which the face reflects each Bloch state at the Fermi level of a half-infinite crystal into each other one. Boltzmann's equation then gave what that costs a current along the face, with the crystal's own band velocities and one mean free path for all states. Nothing is fitted. Structures were relaxed in r²SCAN (with rVV10 under a sheet), in cells about 1 nm wide, but for steps and ordered layers. A learned potential first relaxed any defects and roughness, and annealed or melted any cover that was laid at random, which may have ordered. All methods share those structures. Faces and their endings were chosen by their geometry, and not by their energies. drift_lost is 0 for a face that keeps every electron's velocity along it, and 1 for a diffuse one, and it passes 1 where electrons are turned back. One minus it is the specularity that gives a thick film the same resistivity under Fuchs' boundary condition on this crystal's own Fermi surface. That isn't the one that the free-electron formula would fit, nor the share that keeps its wavevector. The added resistivity times the thickness is for one such face on a film that is much thicker than the mean free path, and doesn't depend on that path. Both are means over the current's directions in the face, unless one is named. A point defect's cross-section is the rise in drift_lost over the flat bare face's, times the area for each defect. The atoms are frozen. Left out are roughness on scales beyond the cell, any conduction by surface states or by a covering layer itself, collisions while an electron lingers at the face, and a thin film's own quantised bands. This method missed its lab check. The main method differed from 14 measured rises in resistivity of thin single-crystal films, of 6 elemental metals, by a factor of 1.8 on average (all too low), with a guessed roughness or cover and the other face diffuse. In the one magnet it was over fourfold too low. It differed from 12 measured effects of covering or roughening a face by a factor of 2.0 on average, and on differences between one metal's covers did hardly better than predicting none. Nearly all of those measurements are from one laboratory. No compound has a firm check. Earlier calculations of scattering at faces missed too. For adsorbates in eight small cells, a cutoff of 570 eV, a thicker slab and a denser self-consistent mesh each moved drift_lost by at most 1.5%, four times the summed k-points by at most 3% (but one bare face's by 7%), and a deeper and finer relaxation by at most 6%. Cells 1.5 times as wide moved it by at most 3% for four rough faces and by +13% for an oxidised one, and raised four lone adsorbates' cross-sections by 0 to 23%. A smearing of 0.2 eV can itself change a face's reflections. Quantum wave packets, in tight-binding models fitted to DFT, were run on wide unrelaxed films 4 to 10 nm thick, with a lifetime of 15 fs. Their rise over the bulk's resistivity was the following multiple of this model's for the same finite film: 1.07 to 1.4 for rough Cu(111) and Cu(100), 1.4 to 1.6 for rough Rh(111), 1.6 to 2.4 for rough Mo(100), 0.8 to 0.9 for flat Cu(111), 1.2 to 1.3 for flat Rh(111), and 1.6 to 1.9 for flat Mo(100). On flat Cu(100) they gave a rise of 2 to 4%, where this model gives under 0.5%."], "members": [{"member": "Ir(111)", "note": "A whole layer of the conductor is 2.22 Å thick.", "r²SCAN": 5.02, "PBEsol": 5.03, "LAK": 5.12, "PBEsol+SOC": 5.31}, {"member": "Ir(100)", "note": "A whole layer of the conductor is 1.92 Å thick.", "r²SCAN": 6.36, "PBEsol": 6.18, "LAK": 6.42, "PBEsol+SOC": 6.41}, {"member": "Ir(110)", "note": "A whole layer of the conductor is 1.36 Å thick.", "r²SCAN": 5.61, "PBEsol": 5.57, "LAK": 5.83, "PBEsol+SOC": 5.78}], "agreement": {"margin": 0.3, "all methods": {"on_each_member's_sign": {"agree": 3, "disagree": 0}, "on_each_pair's_order": {"agree": 3, "disagree": 0}}, "PBEsol against r²SCAN": {"on_each_member's_sign": {"agree": 3, "disagree": 0}, "on_each_pair's_order": {"agree": 3, "disagree": 0}, "mean_difference": -0.07, "mean_absolute_difference_as_percent_of_the_mean_size": 1.4, "mean_absolute_difference_in_changes_between_members_as_percent_of_their_mean_size": 14.2}, "LAK against r²SCAN": {"on_each_member's_sign": {"agree": 3, "disagree": 0}, "on_each_pair's_order": {"agree": 3, "disagree": 0}, "mean_difference": 0.127, "mean_absolute_difference_as_percent_of_the_mean_size": 2.2, "mean_absolute_difference_in_changes_between_members_as_percent_of_their_mean_size": 11.9}, "PBEsol+SOC against r²SCAN": {"on_each_member's_sign": {"agree": 3, "disagree": 0}, "on_each_pair's_order": {"agree": 3, "disagree": 0}, "mean_difference": 0.17, "mean_absolute_difference_as_percent_of_the_mean_size": 3.0, "mean_absolute_difference_in_changes_between_members_as_percent_of_their_mean_size": 17.9}}}]}